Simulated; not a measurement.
{"formula": "YPS4", "space_group": "I4_1/acd", "property": "point defect", "of": {"defect": "Ce on Y's site", "site": ["Y", "8b", 0, 0.25, 0.125]}, "method": {"name": "r²SCAN supercell at one k-point, searched from several starting structures in PBEsol, corrected for its size, and set against HSE06's band edges", "program": "VASP 6.6.1, with our DFT code for the band edges and the permittivity, and pydefect 0.10.1 for the correction", "known_error": "Levels of a 4f shell weren't checked against measurement, but in r²SCAN Eu's lay 1.1 and 2.9 eV nearer the valence band, in two crystals, than an empirical model of spectra puts them; formation energies were 0.5 eV off for Schottky and Frenkel pairs, nearly all in halides, and a like calculation of neutral oxygen vacancies was 0.8 eV off."}, "notes": ["Where Ce has a partly filled d or f shell, its levels are less sure, since r²SCAN misplaces such a shell. Spin–orbit coupling is left out, though it is strong in the f shell of Ce.", "The remaining notes are on the crystal's structure and ground state.", "The gap in r²SCAN is typically 20 to 30% too narrow, by our tests."], "caution": "Some of these results are doubtful; see the notes after them.", "values": {"host_band_gap_eV": 3.21, "stable_charges": [1, 0], "transition_levels": [{"charges": "+1/0", "above_valence_band_eV": 0.93, "below_conduction_band_eV": 2.28}], "formation_energy_with_fermi_level_at_valence_band_top_eV": {"+1": -0.72, "0": 0.21, "-1": 3.87}, "formation_energy_with_fermi_level_in_mid_gap_eV": 0.21, "growth_for_these_energies": {"favours_the_defect": "most", "chemical_potentials_from_elements_at_0_K_eV": {"Ce": -6.88, "Y": -6.56}, "in_equilibrium_with": ["solid CePS₄ from the Materials Project"]}, "unpaired_electrons": {"+1": 0, "0": 1}, "capture_of_a_carrier": {"charge_before": 1, "captures": "electron", "zero_phonon_line_eV": 2.28, "relaxation_energy_eV": 0.29, "mean_phonon_energy_meV": 56, "huang_rhys_factor": 5.2, "classical_barrier_to_nonradiative_capture_eV": 3.33, "emission_peak_if_radiative_eV": 1.98, "emission_width_at_300_K_eV": 0.34}}, "structure": {"origin_choice": 2, "cell": {"a": 10.74, "c": 19.095}, "sites": [["Y", "8a", 0, 0.25, 0.375], ["Y", "8b", 0, 0.25, 0.125], ["P", "16e", 0.0377, 0, 0.25], ["S", "32g", 0.0661, 0.0043, 0.8391], ["S", "32g", 0.0882, 0.1133, 0.0034]], "relaxed_in": "r²SCAN", "starting_structure": "a measured one from the Crystallography Open Database"}, "ground_state": {"method": "r²SCAN", "program": "our DFT code", "energy_above_hull_meV_per_atom": 0, "magnetic_order": "none"}, "notes_on_the_results": {"notes": ["Charges from +1 to −3 were calculated, in a supercell of 48 atoms whose images lie 10.7 Å apart. There, at one mean-value k-point, away from Γ, VASP relaxed 20 defect structures with PBEsol, and then, with r²SCAN, the best at each charge that the defect held. A relaxation stops, often at its first step in the second functional, once it is predicted to gain under 4 meV more in the first or 8 meV in the second, and that gain is counted. One that runs out of steps may have up to 50 meV left. The size correction (after Kumagai and Oba) uses a static permittivity of 10.3 to 11.8 by axis. Of two sites it is on the one that is lowest at a charge of +1, by 0.04 eV in PBEsol. Its other charges were started only there, and on another site its levels may differ.", "Aligned by the mean electrostatic potential, HSE06's valence-band top lies 0.41 eV below r²SCAN's, and its conduction-band bottom 0.23 eV above r²SCAN's, whose gap is 2.57 eV with the supercell's settings. Unless it is said below, a deep level stays put while those edges move, so its depth changes by that edge's shift.", "No negative state was found to be stable in the gap (though the crossing (0/−1) lies only 0.45 eV inside the conduction band).", "At a charge of +1, it has 8 S at 2.89 Å, where Y had 8 S at 2.90 Å. At a charge of 0, with one unpaired electron and 96% of the atoms' spin on one Ce, it has 8 S at 2.94 to 2.99 Å, where Y had 8 S at 2.90 Å.", "At a charge of +1 the defect can capture an electron from the conduction-band bottom, which frees 2.28 eV. The atoms then move, by 1.8 amu^½ Å in mass-weighted distance, and give 0.29 eV to phonons, so the emission peaks at 1.98 eV. Of that relaxation, 0.17 eV is the correction for the cell's size, mostly for the ions' polarisation beyond it. The motion and its forces are only those within the cell. By the forces that set off that motion, the phonons' mean energy is 56 meV, and so the Huang–Rhys factor is 5.2. That makes the band 0.30 eV wide at half its height in the cold, and 0.34 eV at 300 K. The two states' parabolas cross 3.3 eV up, which is the classical barrier to capture without light. Any error in HSE06's gap passes into these energies. Stiff modes rule the phonons' mean energy, so the Huang–Rhys factor is a lower bound. This isn't the light of a transition within Ce's own d or f shells, which wasn't calculated. The electron is taken from its band's edge, though by this method it first traps itself in this crystal, by perhaps 0.21 eV, which would lower the zero-phonon line by as much. In our tests in GaN, this method's emission peaks were 0.15 to 0.9 eV too low.", "With the Fermi level less than 0.72 eV above the valence-band top its energy is below zero, so it would form until it had pushed the Fermi level back.", "Only the nearest neighbours are listed, so longer bonds may be left out. HSE06 often makes so wide a gap too narrow, by a few tenths of an eV or, in the widest, by over 2 eV, so levels may lie further from one edge or both than is given, and one just inside the true gap may be missed. The edges' error also passes into the formation energies of charged states, and of those with a shallow or localised carrier.", "The remaining notes are on the crystal's structure and ground state.", "Only estimates put some other structures of this formula higher, so one may still be lower. They rest on stored DFT results in our DFT code's r²SCAN+rVV10, shifted by a fit to the scale of our DFT code's r²SCAN. Only the shift depends on structures that a learned potential relaxed."]}, "run_times": {"this_property": ["Our DFT code, r²SCAN single point (48 atoms, 16 k-points): 24 s on 4 vCPUs (Intel Xeon).", "Our DFT code, HSE06 single point with band energies (48 atoms, 2×2×2 k-mesh, bands at 2 k-points): 3.5 min on 32 vCPUs (Intel Xeon).", "Our DFT code, r²SCAN single point with band energies (48 atoms, 16 k-points, bands at 4 k-points): 15 s on 16 vCPUs (Intel Xeon).", "Our DFT code, r²SCAN DFPT Γ-point phonons, permittivity and Born charges with their ground state (48 atoms, 16 k-points, further k-points of its own for the field's response): 2.5 min on 16 vCPUs (AMD EPYC).", "pydefect, finite-size charge corrections, 22 runs: 2 to 3 s each on 4 vCPUs, summing to 54 s.", "Its runs, timed or not, include those on the perfect crystal, and any on an element, but not those behind its hull of competing phases."]}}